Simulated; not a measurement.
{"formula": "LaNiBi2", "space_group": "P4/nmm", "property": "orbital make-up of the electronic states", "method": {"name": "r²SCAN+rVV10, with Löwdin's projections of the states", "program": "our DFT code", "known_error": "In our tests on 61 crystals, our DFT code and VASP agreed within 0.05 eV on a centre and 1 point on a share nine times in ten, but another choice of orbitals often changes a share by 10 to 60% of itself, and typically moves a centre by 0.1 eV, or by 0.3 for an early metal's d and 0.7 for a metal's p."}, "notes": ["Our DFT code projects the states on free atoms' orbitals, made orthogonal by Löwdin's method, and our own script averages over energy, so counts and shares are approximate.", "A shell's centre is the mean energy of the middle 80% of its filled states, over all its element's atoms, and its marks are the means around their 10% and 90% points. Its count includes its share of the bonds, so a formally empty shell has one too.", "Energies are from the Fermi level, and states are counted down to −12 eV, or −17 for La 5d, Bi 6s and Bi 6p. A shell may have gaps between its marks, so its centre is a mean and needn't be a level. Weight in a distant band can pull a mark far out, and the centre too.", "Densities of states are of both spins, and are converged to about 5%, except beside narrow peaks and in dips. Those at the Fermi level are averaged over about 0.1 eV, so beside a steep edge they take in its tail.", "The rest of the states lies in shells that aren't named, such as most elements' outer s, or in no orbital, as between the atoms. Most metals' empty p shells aren't projected on, so their neighbours' counts and shares take in part of that weight.", "The d shell of La is wide enough to take in part of the neighbours' states, so its weight in the filled states and at the Fermi level can be too high.", "The f shell of La is empty in the free atom, so its count is mixed in from other states, and its weight in the filled states and at the Fermi level depends much on the projection.", "These states are calculated without spin–orbit coupling, which would split Bi 6p."], "values": {"filled_shells": {"La 5d": {"electrons_per_atom": 2.2, "centre_eV": null, "lower_mark_eV": null, "upper_mark_eV": -0.4}, "La 4f": {"electrons_per_atom": 0.2, "centre_eV": -1.54, "lower_mark_eV": -4.5, "upper_mark_eV": -0.2}, "Ni 3d": {"electrons_per_atom": 9.0, "centre_eV": -1.51, "lower_mark_eV": -2.8, "upper_mark_eV": -0.5}, "Bi 6s": {"electrons_per_atom": 1.7, "centre_eV": -11.01, "lower_mark_eV": -12.0, "upper_mark_eV": -7.4}, "Bi 6p": {"electrons_per_atom": 3.4, "centre_eV": -2.74, "lower_mark_eV": -4.8, "upper_mark_eV": -0.8}}, "states_at_the_fermi_level_per_eV_per_atom": 0.73, "mean_states_per_eV_per_atom_in_ranges_from_the_fermi_level": {"−1.5 to 0 eV": 1.26, "−0.3 to 0 eV": 0.77, "0 to 0.3 eV": 0.48, "0 to 1.5 eV": 0.37}, "shares_at_the_fermi_level_percent": {"Ni 3d": 37, "Bi 6p": 32, "La 5d": 21, "La 4f": 4, "Bi 6s": 2, "the rest": 3}, "states_at_the_fermi_level_per_eV_per_atom_of_its_element": {"La 5d": 0.62, "La 4f": 0.12, "Ni 3d": 1.09, "Bi 6s": 0.023, "Bi 6p": 0.47}}, "structure": {"origin_choice": 2, "cell": {"a": 4.564, "c": 9.932}, "sites": [["La", "2c", 0.25, 0.25, 0.2319], ["Ni", "2a", 0.75, 0.25, 0], ["Bi", "2b", 0.75, 0.25, 0.5], ["Bi", "2c", 0.25, 0.25, 0.8673]], "relaxed_in": "r²SCAN+rVV10", "starting_structure": "a calculated one from the Open Quantum Materials Database"}, "ground_state": {"method": "r²SCAN+rVV10", "program": "our DFT code", "energy_above_hull_meV_per_atom": 25, "magnetic_order": "none"}, "notes_on_the_results": {"notes": ["Part of La 5d lies far down, among the s bands, which pull its lower mark down to −8.1 eV, and can pull its centre too, which comes out at −2.34 eV, so neither is given as a value.", "Within 1.5 eV of the Fermi level the density of states, per eV and atom and averaged over about 0.1 eV, is highest (2.90) at −1.35 eV. It stays above half of that from −1.93 to −1.18 eV, which reaches beyond those 1.5 eV. Within 1.5 eV of the Fermi level it is lowest (0.27) at +1.20 eV."]}, "run_times": {"this_property": ["Our DFT code, r²SCAN+rVV10 single point with density of states (8 atoms, 256 k-points, 1,575-point k-mesh for the density of states): 16 s on 16 vCPUs (AMD EPYC)."]}}